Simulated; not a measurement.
{"formula": "VNi4P2", "space_group": "P4_2/mnm", "property": "orbital make-up of the electronic states", "method": {"name": "r²SCAN, with Löwdin's projections of the states", "program": "our DFT code", "known_error": "In our tests on 61 crystals, our DFT code and VASP agreed within 0.05 eV on a centre and 1 point on a share nine times in ten, but another choice of orbitals often changes a share by 10 to 60% of itself, and typically moves a centre by 0.1 eV, or by 0.3 for an early metal's d and 0.7 for a metal's p."}, "notes": ["Our DFT code projects the states on free atoms' orbitals, made orthogonal by Löwdin's method, and our own script averages over energy, so counts and shares are approximate.", "A shell's centre is the mean energy of the middle 80% of its filled states, over all its element's atoms, and its marks are the means around their 10% and 90% points. Its count includes its share of the bonds, so a formally empty shell has one too.", "Energies are from the Fermi level, and states are counted down to −12 eV, or −17 for V 3d and P 3p. A shell may have gaps between its marks, so its centre is a mean and needn't be a level. Weight in a distant band can pull a mark far out, and the centre too.", "Densities of states are of both spins, and are converged to about 5%, except beside narrow peaks and in dips. Those at the Fermi level are averaged over about 0.1 eV, so beside a steep edge they take in its tail.", "The rest of the states lies in shells that aren't named, such as most elements' outer s, or in no orbital, as between the atoms. Most metals' empty p shells aren't projected on, so their neighbours' counts and shares take in part of that weight.", "The remaining notes are on the crystal's structure and ground state.", "A non-collinear magnetic order, of which none was calculated, may be lower.", "r²SCAN can give a metal moments that are too large, or that the real one lacks, and can choose the wrong order."], "caution": "The crystal's structure or ground state is in some doubt; see the notes after the results.", "values": {"filled_shells": {"V 3d": {"electrons_per_atom": 3.9, "centre_eV": -1.73, "lower_mark_eV": -5.0, "upper_mark_eV": -0.3}, "Ni 3d": {"electrons_per_atom": 8.8, "centre_eV": -2.47, "lower_mark_eV": -4.7, "upper_mark_eV": -0.9}, "P 3p": {"electrons_per_atom": 3.8, "centre_eV": -5.7, "lower_mark_eV": -7.6, "upper_mark_eV": -2.2}}, "states_at_the_fermi_level_per_eV_per_atom": 0.51, "mean_states_per_eV_per_atom_in_ranges_from_the_fermi_level": {"−1.5 to 0 eV": 1.14, "−0.3 to 0 eV": 0.64, "0 to 0.3 eV": 0.47, "0 to 1.5 eV": 0.52}, "shares_at_the_fermi_level_percent": {"Ni 3d": 53, "V 3d": 29, "P 3p": 11, "the rest": 7}, "states_at_the_fermi_level_per_eV_per_atom_of_its_element": {"V 3d": 1.05, "Ni 3d": 0.47, "P 3p": 0.2}}, "structure": {"cell": {"a": 6.807, "c": 3.472}, "sites": [["V", "2a", 0, 0, 0], ["Ni", "8i", 0.1746, 0.5752, 0], ["P", "4f", 0.2734, 0.2734, 0]], "relaxed_in": "r²SCAN", "starting_structure": "a calculated one from the Alexandria database"}, "ground_state": {"method": "r²SCAN", "program": "our DFT code", "energy_above_hull_meV_per_atom": 51, "magnetic_order": "antiferromagnetic"}, "notes_on_the_results": {"notes": ["Within 1.5 eV of the Fermi level the density of states, per eV and atom and averaged over about 0.1 eV, is highest (1.85) at −1.25 eV. Within 1.5 eV of the Fermi level it is lowest (0.31) at the upper end of that range.", "The remaining notes are on the crystal's structure and ground state.", "In its magnetic order, a distortion shifts atoms by up to 0.04 Å, which is averaged out in the structure that is given."]}, "run_times": {"this_property": ["Our DFT code, r²SCAN single point with density of states (56 atoms, 75 k-points, 540-point k-mesh for the density of states, spin-polarised): 20 min on 16 vCPUs (Intel Xeon)."]}}